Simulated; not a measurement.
{"formula": "ZnInAlO4", "space_group": "Cmcm", "property": "point defect", "of": {"defect": "Zn vacancy"}, "method": {"name": "DD-RSH-CAM supercell at one k-point, with the atoms held where r²SCAN left them after a search in PBEsol, and corrected for its size", "program": "VASP 6.6.1, with our DFT code for the band gap and the permittivities, and pydefect 0.10.1 for the correction", "known_error": "This sort of defect wasn't checked systematically, but donors' levels deeper than 0.1 eV were 0.4 eV from measured ones on average, and anion vacancies' 0.2 eV."}, "notes": ["Charges from +2 to −2 were calculated, in a supercell of 84 atoms whose images lie 9.7 Å apart. There, at one mean-value k-point, away from Γ, VASP relaxed 29 defect structures with PBEsol, and then, with r²SCAN, the best at each charge that the defect held. A relaxation stops, often at its first step in the second functional, once it is predicted to gain under 4 meV more in the first or 8 meV in the second, and that gain is counted. One that runs out of steps may have up to 50 meV left. The size correction (after Kumagai and Oba) uses a static permittivity of 8.0 to 18.5 by axis.", "At a charge of 0 or above, the vacancy's holes can bond the anions around it in many ways. So further starting structures brought those anions together, or moved one towards the empty site. The most promising new structures, if any, were also relaxed in r²SCAN, and count where it finds them clearly lower. A still lower one isn't ruled out.", "Each charge's spin was chosen at a k-point that splits degenerate levels, and in PBEsol unless another came close there, so a higher one may be the true one. Only the nearest neighbours are listed, so longer bonds may be left out.", "The remaining notes are on the crystal's structure and ground state.", "The gap of an oxide of Zn, Cd, In or tetravalent Sn in r²SCAN is often half the real one."], "caution": "Some of these results are doubtful; see the notes after them.", "structure": {"cell": {"a": 5.771, "b": 8.797, "c": 6.348}, "sites": [["Zn", "4c", 0, 0.3353, 0.25], ["In", "4a", 0, 0, 0], ["Al", "4c", 0, 0.6494, 0.25], ["O", "8f", 0, 0.2409, 0.5213], ["O", "8g", 0.2355, 0.5143, 0.25]], "relaxed_in": "r²SCAN", "starting_structure": "a calculated one from the Alexandria database"}, "values": {"host_band_gap_eV": 4.89, "stable_charges": [2, 0, -1, -2], "further_charges_may_be_stable": true, "transition_levels": [{"charges": "+2/0", "above_valence_band_eV": 0.93, "below_conduction_band_eV": 3.95}, {"charges": "0/-1", "above_valence_band_eV": 2.58, "below_conduction_band_eV": 2.31}, {"charges": "-1/-2", "above_valence_band_eV": 2.92, "below_conduction_band_eV": 1.97}]}, "ground_state": {"method": "r²SCAN", "program": "our DFT code", "energy_above_hull_meV_per_atom": 92, "magnetic_order": "none"}, "notes_on_the_results": {"notes": ["VASP then ran DD-RSH-CAM on six of the defect's structures and on the perfect cell, with the atoms held. Those are the states that were stable in r²SCAN or might become so, and the hybrid hasn't tested any other charge. The valence-band top is the perfect cell's highest level, moved by r²SCAN's step from its k-point to the true top, and the gap of 4.9 eV is DD-RSH-CAM's by our DFT code. DD-RSH-CAM's share of exact exchange falls from 100% at short range to 27% at long range, which is the inverse of the crystal's electronic permittivity, and is half way between at 0.3 Å.", "As the Fermi level rises through the gap, the defect's charge goes from +2 to 0, then −1, then −2. (+2/0) lies 0.93 eV above the valence-band top and 3.95 eV below the conduction-band bottom. It takes more than one electron at once, but there the charge +1 lies 0.04 eV higher, so near that a negative U isn't shown. (0/−1) lies 2.58 eV above the valence-band top and 2.31 eV below the conduction-band bottom. (−1/−2) lies 2.92 eV above the valence-band top and 1.97 eV below the conduction-band bottom.", "Counting from the valence-band top, the study from r²SCAN's energies, in HSE06's gap of 3.3 eV, has (0/−1) unsettled at 0.99 eV; (−1/−2) at 1.93 eV. That puts (−1/−2) 1.40 eV below HSE06's conduction-band bottom. That study's energy at a charge of −1 isn't plain r²SCAN's, whose self-interaction tends to spread a carrier. The trapped hole's energy is taken from its orbital, as calculated in the same structure without that carrier.", "At a charge of −2, its 4 nearest O (at first 1.91 to 2.08 Å away) move about 0.2 Å outwards. At a charge of −1, with one unpaired electron and 84% of the atoms' spin on one O, its 4 nearest O (at first 1.91 to 2.08 Å away) move by up to 0.2 Å outwards. At a charge of 0, with two unpaired electrons and 83% of the atoms' spin on two O, its 4 nearest O (at first 1.91 to 2.08 Å away) move by up to 0.2 Å outwards. At a charge of +2, with two unpaired electrons and 78% of the atoms' spin on two O, one O atom nearby moves 2.4 Å, into the empty site, and then has 1 O at 1.31 Å.", "At a charge of +1, DD-RSH-CAM leaves a force of 1.9 eV/Å, net of any in the perfect cell, on an atom of a localised state that misses being stable by 0.04 eV, so that state might gain up to some tenths of an eV by relaxing. With self-interaction taken out, the study in r²SCAN traps a hole 1.93 eV from the valence-band top, at a charge of −1. Methods can differ by half an eV or more on such a carrier, even on one structure.", "In the study in r²SCAN, the last hole at a charge of +2 is bound hardly more deeply, if at all, than one that traps itself in the perfect crystal, which gains 0.55 eV with its self-interaction avoided. So it may belong or pass to the host, and that charge may not be stable. In our tests on nine oxides of Zn, Cd or main-group metals, DD-RSH-CAM's gap was always wider than the measured one, by 0.7 eV on average. So this gap may be too wide, and levels may lie nearer one edge or both than is given."]}, "run_times": {"this_property": ["Our DFT code, r²SCAN DFPT permittivity and Born charges with their ground state (14 atoms, 90 k-points, further k-points of its own for the field's response): 35 s on 4 vCPUs (AMD EPYC 9R45).", "Our DFT code, RPA@r²SCAN dielectric matrix at one q-point with its ground state (14 atoms, 4 k-points, 672 empty bands, 150 eV screening cutoff): 12 s on 16 vCPUs (AMD EPYC).", "Our DFT code, DD-RSH-CAM single point (14 atoms, 64 k-points): 33 s on 16 vCPUs (AMD EPYC).", "Our DFT code, r²SCAN single point (14 atoms, 60 k-points): 17 s on 4 vCPUs (Intel Xeon).", "Our DFT code, HSE06 single point (14 atoms, 64 k-points): 25 s on 16 vCPUs (AMD EPYC).", "Our DFT code, r²SCAN single point with band energies (14 atoms, 180 k-points, bands at 4 k-points): 10 s on 4 vCPUs (Intel Xeon 6975P-C).", "Our DFT code, r²SCAN DFPT Γ-point phonons, permittivity and Born charges with their ground state (14 atoms, 90 k-points, further k-points of its own for the field's response): 3.3 min on 4 vCPUs (Intel Xeon Platinum 8375C).", "pydefect, finite-size charge corrections, 37 runs: 2 to 7 s each on 4 vCPUs, summing to 1.8 min.", "Its runs, timed or not, include those on the perfect crystal, and the semilocal search for the defect's structures."]}}